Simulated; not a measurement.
{"formula": "KCu2TaSe4", "space_group": "Ama2", "property": "band gap", "method": {"name": "HSE06, without phonons or spin–orbit coupling, but for the values that name the coupling", "program": "dft", "known_error": "In our tests on nine compounds of Cu with an early transition metal, HSE06 was usually too wide, by 0.3 eV on average, and in two such oxides of Ag it was within 0.25."}, "notes": ["HSE06's band edges were sought on its k-mesh, at points where the ground state's bands lie at or near their edges, and where its own levels pointed to a narrower gap. So a place that symmetry doesn't fix is usually taken from those bands, and is only rough.", "The change that spin–orbit coupling makes to the gap is from HSE06 made self-consistent with it.", "Coordinates of k are in the reciprocal axes of the conventional cell."], "structure": {"cell": {"a": 7.635, "b": 18.838, "c": 5.633}, "sites": [["K", "4b", 0.25, 0.1825, 0], ["Cu", "4a", 0, 0, 0.2606], ["Cu", "4b", 0.25, 0.3926, 0.243], ["Ta", "4b", 0.25, 0.3902, 0.743], ["Se", "4b", 0.25, 0.2871, 0.492], ["Se", "4b", 0.25, 0.4972, 0.4941], ["Se", "8c", 0.0084, 0.1081, 0.4924]], "relaxed_in": "r²SCAN+rVV10", "starting_structure": "a measured one from the Crystallography Open Database"}, "values": {"band_gap_eV": 2.49, "gap_type": "indirect, but nearly direct", "valence_top_at": "zone-boundary point k = (0, 1, 0)", "conduction_bottom_at": "near k = (0, 0, 0.44)", "least_direct_gap_eV": 2.51, "least_direct_gap_at": "zone-boundary point k = (0, 1, 0)", "band_gap_with_spin_orbit_eV": 2.48, "gap_type_with_spin_orbit": "direct, or nearly so", "least_direct_gap_with_spin_orbit_eV": 2.48}, "ground_state": {"method": "r²SCAN+rVV10", "program": "dft", "energy_above_hull_meV_per_atom": 0, "band_gap_eV": 1.83, "band_gap_with_spin_orbit_eV": 1.82, "magnetic_order": "none"}, "run_times": {"this_property": ["HSE06 single point with band energies, 2 runs (16 atoms): 46 s (15 k-points, bands at 2 k-points) and 69 s (36 k-points, bands at 5 k-points) on 16 vCPUs (AMD EPYC).", "HSE06+SOC single point with band energies (16 atoms, 15 k-points, bands at 2 k-points): 7.2 min on 8 vCPUs (AMD EPYC).", "Together these used 88 vCPU-minutes."]}}